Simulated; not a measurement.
{"formula": "Na2In", "space_group": "C222_1", "property": "band gap", "method": {"name": "HSE06, without phonons or spin–orbit coupling, but for the values that name the coupling", "program": "dft", "known_error": "In our tests HSE06 closed several narrow gaps, of up to 0.3 eV, and an optical one of 0.75 eV. A zero can also be false where the real crystal has a lower symmetry."}, "notes": ["The change that spin–orbit coupling makes to the gap is from HSE06 made self-consistent with it."], "caution": "The crystal's structure or ground state is in some doubt; see the notes after the results.", "values": {"band_gap_eV": 0.0, "band_gap_with_spin_orbit_eV": 0.0}, "structure": {"cell": {"a": 8.787, "b": 13.744, "c": 11.632}, "sites": [["Na", "4a", 0.0888, 0, 0], ["Na", "4b", 0, 0.5663, 0.25], ["Na", "8c", 0.0887, 0.3622, 0.4171], ["Na", "8c", 0.1989, 0.1988, 0.1688], ["Na", "8c", 0.2256, 0.1223, 0.4577], ["In", "8c", 0.0435, 0.2128, 0.8775], ["In", "8c", 0.1742, 0.0523, 0.724]], "relaxed_in": "r²SCAN", "starting_structure": "a calculated one from the Materials Project"}, "ground_state": {"method": "r²SCAN", "program": "dft", "energy_above_hull_meV_per_atom": 0, "band_gap_eV": 0.0, "magnetic_order": "none"}, "notes_on_the_results": {"notes": ["The valence and conduction bands overlap, by at least 0.42 eV.", "With the coupling, the valence and conduction bands overlap, by at least 0.43 eV.", "The remaining notes are on the crystal's structure and ground state.", "Learned potentials relaxed some other structures of this formula and put them higher, and DFT didn't calculate them, so one may still be lower."]}, "run_times": {"this_property": ["HSE06 single point with band energies (24 atoms, 24 k-points, bands at 8 k-points): 64 s on 32 vCPUs (AMD EPYC).", "r²SCAN+SOC single point with band energies (24 atoms, 48 k-points, with a search for the band edges over many further k-points): 46 s on 16 vCPUs (AMD EPYC).", "HSE06+SOC single point with band energies (24 atoms, 24 k-points, bands at 2 k-points): 18 min on 8 vCPUs (AMD EPYC).", "Together these used 3.1 vCPU-hours."]}}